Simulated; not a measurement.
{"formula": "NiP2TeO8", "space_group": "P-1", "property": "dielectric response", "method": {"name": "r²SCAN+U (U = 2.4 eV on Ni) finite displacements for the vibrations and the Born charges, by forces and Berry phases, and HSE06 perturbation theory for the electronic permittivity, at 0 K, in its magnetic order", "program": "dft", "known_error": "In our tests of this method on magnetic insulators in which HSE06 gave a value, most of them with a U, the electronic permittivity was typically 5% from the measured one (12 crystals, whose mean errors reached 10%), and the static one typically 7% (15, many measured at room temperature, whose mean errors reached 21%)."}, "notes": ["Perturbation theory here doesn't take r²SCAN with spin, so the electronic permittivity is HSE06's, on the same structure.", "The indices and the reflectance, at normal incidence, hold well below the gap and above the vibrations, and the polarisability is by Clausius and Mossotti's relation. A single permittivity is a mean over directions, and the single index and the reflectance follow from the mean electronic permittivity. The principal indices are listed lowest first, and the birefringence is their spread.", "Tensors have x along a and y in the plane of a and b, and a Born tensor is that of the atom at its site's listed position, with a row for each direction of the field. An element's sites are numbered in the structure's order.", "The listed frequencies are harmonic, at Γ and transverse, with each degenerate set given once. Stability away from Γ wasn't calculated.", "The values leave out spin–orbit coupling.", "The remaining notes are on the crystal's structure and ground state.", "In our tests on oxides of divalent Mn or Ni, the gap in r²SCAN with a U was mostly too narrow, by up to 1.8 eV.", "r²SCAN+U can choose the wrong magnetic order, or give one to a crystal that really has none."], "caution": "The crystal's structure or ground state is in some doubt; see the notes after the results.", "values": {"static_permittivity": 8.16, "electronic_permittivity": 3.08, "ionic_permittivity": 5.08, "refractive_index": 1.76, "principal_refractive_indices": [1.678, 1.778, 1.806], "birefringence": 0.128, "reflectance_below_the_gap": 0.075, "electronic_polarisability_Å3_per_formula_unit": 15.7, "static_permittivity_tensor": [[9.77, -0.93, 1.21], [-0.93, 7.1, 1.47], [1.21, 1.47, 7.6]], "electronic_permittivity_tensor": [[3.12, -0.11, 0.09], [-0.11, 2.94, 0.13], [0.09, 0.13, 3.18]], "born_charges_e": [{"site": "Ni", "mean": 2.28, "tensor": [[2.17, -0.1, -0.04], [-0.28, 2.1, -0.31], [-0.42, -0.03, 2.56]]}, {"site": "P1", "mean": 3.74, "tensor": [[4.51, 0.2, -0.66], [0.34, 2.34, 0.1], [0.41, 0.34, 4.38]]}, {"site": "P2", "mean": 3.67, "tensor": [[3.0, -0.53, 0.67], [0.44, 3.97, 0.48], [0.2, -0.08, 4.05]]}, {"site": "Te", "mean": 4.77, "tensor": [[5.15, -0.28, 0.7], [-0.42, 4.44, 0.84], [0.82, 0.76, 4.72]]}, {"site": "O1", "mean": -1.76, "tensor": [[-1.22, -0.02, 0.11], [0.01, -0.88, -0.22], [0.02, -0.2, -3.17]]}, {"site": "O2", "mean": -2.0, "tensor": [[-3.32, -0.3, -1.35], [-0.36, -0.73, -0.17], [-1.41, -0.08, -1.95]]}, {"site": "O3", "mean": -1.75, "tensor": [[-1.67, 0.38, -0.61], [0.21, -2.21, 0.38], [-0.48, 0.33, -1.37]]}, {"site": "O4", "mean": -1.81, "tensor": [[-1.74, 0.1, 0.73], [0.52, -2.09, -0.04], [0.64, 0.11, -1.61]]}, {"site": "O5", "mean": -1.99, "tensor": [[-1.09, 0.36, -0.17], [-0.11, -3.63, -0.85], [-0.23, -1.02, -1.25]]}, {"site": "O6", "mean": -1.91, "tensor": [[-1.9, -0.08, -0.73], [-0.14, -0.86, -0.19], [-0.72, -0.04, -2.97]]}, {"site": "O7", "mean": -1.64, "tensor": [[-1.86, 0.34, 0.88], [0.11, -1.38, -0.14], [0.8, -0.22, -1.67]]}, {"site": "O8", "mean": -1.6, "tensor": [[-2.02, -0.07, 0.46], [-0.31, -1.07, 0.12], [0.38, 0.12, -1.71]]}], "infrared_active_frequencies_cm-1": [84, 113, 125, 146, 153, 193, 197, 212, 237, 238, 267, 282, 336, 346, 357, 388, 400, 466, 478, 539, 550, 572, 587, 643, 667, 852, 909, 956, 972, 1017, 1074, 1137, 1234], "permittivity_that_each_adds": [0.23, 0.25, 0.36, 0.17, 0.07, 0.56, 0.14, 0.34, 0.36, 0.25, 0.64, 0.16, 0.1, 0.01, 0.04, 0.05, 0.17, 0.05, 0.09, 0.06, 0.04, 0.03, 0.03, 0.09, 0.09, 0.13, 0.11, 0.11, 0.06, 0.09, 0.09, 0.06, 0.04], "other_optical_frequencies_cm-1": [50, 53, 77, 98, 105, 132, 137, 155, 161, 186, 197, 219, 246, 277, 293, 320, 343, 346, 393, 411, 467, 477, 547, 559, 581, 589, 643, 685, 862, 884, 946, 972, 1008, 1076, 1136, 1184], "highest_polar_longitudinal_frequency_cm-1": 1275}, "structure": {"cell": {"a": 4.858, "b": 6.917, "c": 9.611, "alpha": 88.35, "beta": 84.17, "gamma": 87.68}, "sites": [["Ni", "2i", 0.0946, 0.1939, 0.2727], ["P", "2i", 0.1275, 0.7611, 0.4025], ["P", "2i", 0.3448, 0.7249, 0.9099], ["Te", "2i", 0.4042, 0.2753, 0.8026], ["O", "2i", 0.1424, 0.7652, 0.5568], ["O", "2i", 0.1681, 0.2753, 0.6305], ["O", "2i", 0.185, 0.8903, 0.8454], ["O", "2i", 0.2611, 0.9359, 0.3193], ["O", "2i", 0.2461, 0.5386, 0.8391], ["O", "2i", 0.2685, 0.6992, 0.0704], ["O", "2i", 0.333, 0.5948, 0.3347], ["O", "2i", 0.3436, 0.2595, 0.1106]], "relaxed_in": "r²SCAN+U (U = 2.4 eV on Ni)", "starting_structure": "a calculated one from the Alexandria database"}, "ground_state": {"method": "r²SCAN+U", "program": "dft", "energy_above_hull_meV_per_atom": 57, "magnetic_order": "antiferromagnetic", "kind_of_order_is_decided_in_this_method": false}, "notes_on_the_results": {"notes": ["Of the 5.08 that the ions add to the mean permittivity, 0.64 comes from the vibration at 267 cm⁻¹ (kinetic energy 52% O and 36% Te) and 0.56 from that at 193 cm⁻¹ (67% O and 23% Te). The lowest vibration that adds 0.1 or more is at 84 cm⁻¹ (43% O, 21% Te, 19% P and 18% Ni), and adds 0.23. The polar vibrations' mean frequency, weighted by what each adds and taken over inverse squares, is 191 cm⁻¹.", "The lowest optical vibration's kinetic energy is 47% Te, 31% O and 13% Ni, and the highest one's 61% O and 39% P.", "The structure's symmetry forbids piezoelectricity.", "For comparison, the crystal was relaxed again and calculated wholly in PBEsol, with a U of 6.2 eV on Ni. Its volume there is 1.3% smaller. Its gap on the k-mesh is then 3.38 eV. That gives a mean electronic permittivity of 3.51 and a static one of 9.15, with the lowest vibration at 51 cm⁻¹. That relaxation, and any run in PBEsol with phonons or Berry phases, count in this record's times, but not in its values.", "The remaining notes are on the crystal's structure and ground state.", "The magnetic order is undecided, since the lowest states are too close to rank with confidence."]}, "run_times": {"this_property": ["r²SCAN+U finite-difference Γ-point phonons with their ground state (24 atoms, 30 k-points, spin-polarised): 41 min on 16 vCPUs (Intel Xeon).", "r²SCAN+U single point with Berry-phase polarisation, 73 runs (24 atoms, 60 k-points, spin-polarised): 21 to 63 s each on 16 vCPUs, summing to 49 min.", "HSE06 single point (24 atoms, 12 k-points, spin-polarised): 4.9 min on 16 vCPUs (Intel Xeon).", "HSE06 DFPT permittivity and Born charges with their ground state (24 atoms, 12 k-points, further k-points of its own for the field's response, spin-polarised): 16 min on 32 vCPUs (Intel Xeon).", "PBEsol+U single point, 4 runs (24 atoms, spin-polarised): from 26 s (16 k-points, light settings) to 64 s (30 k-points) on 4 vCPUs (Intel Xeon), summing to 2.8 min.", "PBEsol+U single point (24 atoms, 126 k-points, spin-polarised): 47 s on 16 vCPUs (Intel Xeon).", "PBEsol+U search for the lowest filling of the orbitals, 2 runs (24 atoms, 12 k-points, spin-polarised, light settings): 45 to 58 s each on 4 vCPUs (Intel Xeon).", "PBEsol+U relaxation (24 atoms, 30 k-points, spin-polarised, 10 steps): 73 s on 16 vCPUs (Intel Xeon).", "PBEsol+U single point with band energies, 2 runs (24 atoms, 126 k-points, spin-polarised): 84 s (bands at 75 k-points) and 1.8 min (bands at 135 k-points) on 16 vCPUs (Intel Xeon).", "PBEsol+U DFPT Γ-point phonons, permittivity and Born charges with their ground state (24 atoms, 30 k-points, further k-points of its own for the field's response, spin-polarised): 5.0 min on 16 vCPUs (Intel Xeon).", "Together these used 37 vCPU-hours."]}}